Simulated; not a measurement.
{"formula": "CsB3H8", "space_group": "Cmcm", "property": "band gap", "method": {"name": "HSE06, without phonons or spin–orbit coupling, but for the values that name the coupling", "program": "dft"}, "notes": ["Coordinates of k are in the reciprocal axes of the conventional cell.", "The remaining notes are on the crystal's structure and ground state.", "The crystal's relaxation began in space group Ama2 with 24 atoms in the primitive cell, and ended within 0.03 Å of the higher symmetry of space group Cmcm."], "structure": {"cell": {"a": 7.37, "b": 8.6, "c": 8.83}, "sites": [["Cs", "4c", 0, 0.1777, 0.25], ["B", "4c", 0, 0.6008, 0.25], ["B", "8f", 0, 0.2217, 0.6479], ["H", "8f", 0, 0.3552, 0.5888], ["H", "8g", 0.1366, 0.5244, 0.25], ["H", "16h", 0.1385, 0.1639, 0.6013]], "relaxed_in": "r²SCAN", "starting_structure": "a measured one from the Crystallography Open Database"}, "values": {"band_gap_eV": 7.14, "gap_type": "indirect", "valence_top_at": "zone-boundary point k = (0.5, 0.5, 0.5)", "conduction_bottom_at": "zone-boundary point k = (0, 1, 0)", "least_direct_gap_eV": 7.25, "least_direct_gap_at": "zone-boundary point k = (0, 1, 0)", "band_gap_with_spin_orbit_eV": 7.14}, "ground_state": {"method": "r²SCAN", "program": "dft", "energy_above_hull_meV_per_atom": 41, "band_gap_eV": 6.38, "magnetic_order": "none"}, "notes_on_the_results": {"notes": ["Spin–orbit coupling doesn't change the gap in r²SCAN on this structure, and so is taken not to change HSE06's."], "on_the_method": {"known_error": "In our tests on 19 crystals other than halides to which it gave over 6 eV, HSE06 missed the measured gap, mostly an edge of absorption, by 0.65 eV on average, and was usually too narrow."}}, "run_times": {"this_property": ["HSE06 single point with band energies (24 atoms, 32 k-points, bands at 1 k-point): 16 s on 16 vCPUs (AMD EPYC).", "r²SCAN+SOC single point with band energies (24 atoms, 32 k-points, with a search for the band edges over many further k-points): 13 s on 16 vCPUs (AMD EPYC).", "Together these used 7.7 vCPU-minutes.", "Of these, the runs added for a study of the band edges with spin–orbit coupling (methods run: r²SCAN+SOC) used 3.5 vCPU-minutes.", "A calculation may also rest on runs that weren't added for it."]}}